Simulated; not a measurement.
{"formula": "Si2ON2", "space_group": "Cmc2_1", "property": "a dopant's or impurity's charge states, levels and formation energy", "of": {"defect": "Ru on Si's site"}, "series": ["Guests on Si's site in Si2ON2 (Cmc2_1)", "Ru on Si's site in different crystals"], "results": {"r²SCAN": {"method": {"name": "r²SCAN supercell at one k-point, searched from several starting structures in PBEsol, corrected for its size, and set against HSE06's band edges, with the energies of the states that are stable or nearly so from a larger supercell of 160 atoms", "program": "VASP 6.6.1 for the supercells and the alignment of the band edges, and our DFT code for the host's permittivities, gap in HSE06 and competing phases, with our own scripts for the search, the relaxations and the size correction", "known_error": "As it's run here, against 33 measured levels of 4d and 5d metals on a site (21 in Si or Ge), this method was 0.18 eV off on average, or 14% of the gap (35% at worst), and mostly too high, where guessing mid-gap is 26% off. Any that it didn't find in the gap (5) count as at its edge. That passed our mark. The tests of the method as it's run here weren't blind: the calculation, and our rules for which values count, were refined after results on those cases had been seen, though nothing was fitted to them. Formation energies were checked only for 8 interstitial 3d metals in Si, and were 0.43 eV (16%) from measured ones on average, and mostly too low.", "formation_energies": "They are VASP's, all lowered by 0.11 eV, which is our DFT code's difference from it on single points at a charge of 0, each with its own elements. That is because VASP's PAW files here are lighter."}, "values": {"host_band_gap_in_HSE06_eV": 6.62, "stable_charges": [2, 1, 0, -1, -2, -3, -4], "further_charges_may_be_stable": true, "transition_levels": [{"charges": "+2/+1", "above_valence_band_eV": 0.24, "below_conduction_band_eV": 6.38}, {"charges": "+1/0", "above_valence_band_eV": 1.78, "below_conduction_band_eV": 4.84}, {"charges": "0/-1", "above_valence_band_eV": 3.77, "below_conduction_band_eV": 2.85}, {"charges": "-1/-2", "above_valence_band_eV": 5.12, "below_conduction_band_eV": 1.49}, {"charges": "-2/-3", "above_valence_band_eV": 5.15, "below_conduction_band_eV": 1.47}, {"charges": "-3/-4", "above_valence_band_eV": 6.36, "below_conduction_band_eV": 0.25}], "formation_energy_with_fermi_level_at_valence_band_top_eV": {"+2": 3.31, "+1": 3.55, "0": 5.32, "-1": 9.09, "-2": 14.21, "-3": 19.36, "-4": 25.72}, "formation_energy_with_fermi_level_in_mid_gap_eV": 5.32, "growth_for_these_energies": {"favours_the_defect": "most", "chemical_potentials_from_elements_at_0_K_eV": {"Ru": 0.0, "Si": -1.69}, "in_equilibrium_with": ["N₂ gas at 1000 K and 1 bar", "elemental Ru", "solid SiO₂ from the Materials Project"]}, "unpaired_electrons": {"+2": null, "+1": 1, "0": 0, "-1": 1, "-2": null, "-3": 1, "-4": 2}}, "bader_charges": {"method": "Bader's partition of r²SCAN's density in our DFT code, on VASP's structures and spins, in units of e. They are usually much smaller than formal charges.", "by_the_cell's_charge": {"+2": {"guest": 1.82, "atom_that_it_replaces": 3.26, "nearest_neighbours": [{"element": "O", "count": 1, "mean_charge": -1.17, "in_the_perfect_crystal": -1.7}, {"element": "N", "count": 3, "mean_charge": -1.67, "in_the_perfect_crystal": -2.41}]}, "+1": {"guest": 1.67, "atom_that_it_replaces": 3.26, "nearest_neighbours": [{"element": "O", "count": 1, "mean_charge": -1.23, "in_the_perfect_crystal": -1.7}, {"element": "N", "count": 3, "mean_charge": -1.82, "in_the_perfect_crystal": -2.41}]}, "0": {"guest": 1.48, "atom_that_it_replaces": 3.26, "nearest_neighbours": [{"element": "O", "count": 1, "mean_charge": -1.3, "in_the_perfect_crystal": -1.7}, {"element": "N", "count": 3, "mean_charge": -1.96, "in_the_perfect_crystal": -2.41}]}, "−1": {"guest": 1.26, "atom_that_it_replaces": 3.26, "nearest_neighbours": [{"element": "O", "count": 1, "mean_charge": -1.43, "in_the_perfect_crystal": -1.7}, {"element": "N", "count": 3, "mean_charge": -2.09, "in_the_perfect_crystal": -2.41}]}, "−2": {"guest": 0.83, "atom_that_it_replaces": 3.26, "nearest_neighbours": [{"element": "O", "count": 1, "mean_charge": -1.51, "in_the_perfect_crystal": -1.7}, {"element": "N", "count": 3, "mean_charge": -2.11, "in_the_perfect_crystal": -2.41}]}, "−3": {"guest": 0.45, "atom_that_it_replaces": 3.26, "nearest_neighbours": [{"element": "Si", "count": 1, "mean_charge": 2.89, "in_the_perfect_crystal": 3.26}, {"element": "O", "count": 1, "mean_charge": -1.54, "in_the_perfect_crystal": -1.7}, {"element": "N", "count": 3, "mean_charge": -2.2, "in_the_perfect_crystal": -2.41}]}, "−4": {"guest": 0.19, "atom_that_it_replaces": 3.26, "nearest_neighbours": [{"element": "Si", "count": 1, "mean_charge": 2.67, "in_the_perfect_crystal": 3.26}, {"element": "O", "count": 1, "mean_charge": -1.56, "in_the_perfect_crystal": -1.7}, {"element": "N", "count": 3, "mean_charge": -2.28, "in_the_perfect_crystal": -2.41}]}}}, "second_code": {"method": "Our DFT code repeated the stable states in r²SCAN as single points on VASP's structures and spins, with its own PAW files and its own energies of the elements. It then searched each for a lower electronic state, with the spin free and the atoms held. The structures, the band edges, any change in a larger supercell and any hydrogen-like estimate are taken from the first calculation, so those aren't checked.", "levels_above_valence_band": {"(+2/+1)": {"VASP_eV": 0.24, "dft_eV": 0.27, "difference_as_percent_of_the_gap": 0.5}, "(+1/0)": {"VASP_eV": 1.78, "dft_eV": 1.81, "difference_as_percent_of_the_gap": 0.5}, "(0/−1)": {"VASP_eV": 3.77, "dft_eV": 3.77, "difference_as_percent_of_the_gap": 0.0}, "(−1/−2)": {"VASP_eV": 5.12, "dft_eV": 5.16, "difference_as_percent_of_the_gap": 0.5}, "(−2/−3)": {"VASP_eV": 5.15, "dft_eV": 5.1, "difference_as_percent_of_the_gap": -0.8}, "(−3/−4)": {"VASP_eV": 6.36, "dft_eV": 6.33, "difference_as_percent_of_the_gap": -0.5}}, "formation_energy_from_the_elements_in_mid_gap": {"VASP_eV": 7.13, "dft_eV": 7.01, "difference_as_percent": -1.6}, "search_by_charge": {"+2": "It found no state more than 0.05 eV lower.", "+1": "It found no state more than 0.05 eV lower.", "0": "It found no state more than 0.05 eV lower.", "−1": "It found no state more than 0.05 eV lower.", "−2": "It found no state more than 0.05 eV lower.", "−3": "It found no state more than 0.05 eV lower.", "−4": "It found no state more than 0.05 eV lower."}}, "g0w0": {"method": "Our DFT code ran G₀W₀ from r²SCAN, without spin–orbit coupling, on the host's own cell, with a k-mesh of 3×3×3, and on the defect's closed shells, with the supercell's 80 sites and one k-point. A closed shell's quasiparticle gives the level with the atoms held, and our own code corrects that for the cell's size, taking its charge as a point. VASP's energy of the relaxation that follows is added where an electron leaves, and subtracted where one arrives. A level that takes several electrons at once is the mean of its steps. These levels weren't converged in the cell's size or checked against measurements, and a d or f level can depend strongly on the functional from which G₀W₀ starts.", "host's_gap_eV": 7.62, "levels": {"(+1/0)": {"r²SCAN's_level_as_percent_of_HSE06's_gap": 27, "G₀W₀'s_level_above_its_valence_band_eV": 2.31, "as_percent_of_its_gap": 30, "steps": [{"from_charge": 0, "to_charge": 1, "G₀W₀'s_level_with_the_atoms_held_eV": 1.64, "r²SCAN's_relaxation_energy_eV": 0.66, "change_in_a_larger_supercell_eV": 0.01}]}, "(0/−1)": {"r²SCAN's_level_as_percent_of_HSE06's_gap": 57, "G₀W₀'s_level_above_its_valence_band_eV": 4.13, "as_percent_of_its_gap": 54, "steps": [{"from_charge": 0, "to_charge": -1, "G₀W₀'s_level_with_the_atoms_held_eV": 5.13, "r²SCAN's_relaxation_energy_eV": 1.0, "change_in_a_larger_supercell_eV": 0.01}]}, "(−1/−2)": {"r²SCAN's_level_as_percent_of_HSE06's_gap": 77, "G₀W₀'s_level_above_its_valence_band_eV": 5.75, "as_percent_of_its_gap": 75, "steps": [{"from_charge": -2, "to_charge": -1, "G₀W₀'s_level_with_the_atoms_held_eV": 3.63, "r²SCAN's_relaxation_energy_eV": 2.1, "change_in_a_larger_supercell_eV": 0.02}]}, "(−2/−3)": {"r²SCAN's_level_as_percent_of_HSE06's_gap": 78, "G₀W₀'s_level_above_its_valence_band_eV": 5.66, "as_percent_of_its_gap": 74, "steps": [{"from_charge": -2, "to_charge": -3, "G₀W₀'s_level_with_the_atoms_held_eV": 6.89, "r²SCAN's_relaxation_energy_eV": 1.19, "change_in_a_larger_supercell_eV": -0.04}]}}}}, "HSE06": {"method": {"name": "HSE06 supercell at one k-point, with the atoms relaxed from where r²SCAN left them after a search in PBEsol, and also from where the other hybrid did, and corrected for its size, with r²SCAN's changes of energy in a larger supercell of 160 atoms", "program": "Our DFT code, after the semilocal runs in VASP 6.6.1, with our own scripts for the search, the relaxations and the size correction", "known_error": "As it's run here, against 33 measured levels of 4d and 5d metals on a site (21 in Si or Ge), this method was 0.12 eV off on average, or 10% of the gap (32% at worst), and mostly too high, where guessing mid-gap is 26% off. Any that it didn't find in the gap (6) count as at its edge. That passed our mark. The tests of the method as it's run here weren't blind: the calculation, and our rules for which values count, were refined after results on those cases had been seen, though nothing was fitted to them."}, "values": {"host_band_gap_eV": 6.6, "stable_charges": [1, 0, -1, -2, -3, -4], "further_charges_may_be_stable": true, "transition_levels": [{"charges": "+1/0", "above_valence_band_eV": 1.45, "below_conduction_band_eV": 5.15}, {"charges": "0/-1", "above_valence_band_eV": 3.57, "below_conduction_band_eV": 3.03}, {"charges": "-1/-2", "above_valence_band_eV": 5.06, "below_conduction_band_eV": 1.53}, {"charges": "-2/-3", "above_valence_band_eV": 5.18, "below_conduction_band_eV": 1.42}, {"charges": "-3/-4", "above_valence_band_eV": 6.26, "below_conduction_band_eV": 0.34}], "capture_of_a_carrier": {"charge_before": -1, "captures": "hole", "zero_phonon_line_eV": 3.57, "relaxation_energy_eV": 1.15, "mean_phonon_energy_meV": 81, "huang_rhys_factor": 14.2, "classical_barrier_to_nonradiative_capture_eV": 1.27, "emission_peak_if_radiative_eV": 2.42, "emission_width_at_300_K_eV": 0.75}}}, "DD-RSH-CAM": {"method": {"name": "DD-RSH-CAM supercell at one k-point, with the atoms relaxed from where r²SCAN left them after a search in PBEsol, and corrected for its size, with r²SCAN's changes of energy in a larger supercell of 160 atoms", "program": "Our DFT code, after the semilocal runs in VASP 6.6.1, with our own scripts for the search, the relaxations and the size correction", "known_error": "As it's run here, against 31 measured levels of 4d and 5d metals on a site (21 in Si or Ge), this method was 0.17 eV off on average, or 13% of the gap (32% at worst), and mostly too high, where guessing mid-gap is 25% off. Any that it didn't find in the gap (6) count as at its edge. That passed our mark. It gave no value for 2 more. The tests of the method as it's run here weren't blind: the calculation, and our rules for which values count, were refined after results on those cases had been seen, though nothing was fitted to them."}, "values": {"host_band_gap_eV": 8.13, "stable_charges": [2, 1, 0, -1, -2, -3, -4], "further_charges_may_be_stable": true, "transition_levels": [{"charges": "+2/+1", "above_valence_band_eV": 0.54, "below_conduction_band_eV": 7.59}, {"charges": "+1/0", "above_valence_band_eV": 2.09, "below_conduction_band_eV": 6.04}, {"charges": "0/-1", "above_valence_band_eV": 4.29, "below_conduction_band_eV": 3.84}, {"charges": "-1/-2", "above_valence_band_eV": 5.97, "below_conduction_band_eV": 2.15}, {"charges": "-2/-3", "above_valence_band_eV": 6.59, "below_conduction_band_eV": 1.54}, {"charges": "-3/-4", "above_valence_band_eV": 7.24, "below_conduction_band_eV": 0.89}], "capture_of_a_carrier": {"charge_before": -1, "captures": "hole", "zero_phonon_line_eV": 4.29, "relaxation_energy_eV": 1.28, "mean_phonon_energy_meV": 85, "huang_rhys_factor": 15.1, "classical_barrier_to_nonradiative_capture_eV": 1.76, "emission_peak_if_radiative_eV": 3.01, "emission_width_at_300_K_eV": 0.81}}}}, "formation_energy_from_the_elements_in_mid_gap": {"about": "The guest comes from its element at 0 K, and any atom that it replaces returns to its own, so no compound limits their chemical potentials. The Fermi level is in the middle of HSE06's gap, and each method has its own lowest charge there. The elements have r²SCAN's structures and magnetic orders in each method, but for weak moments and moves worth under 0.05 eV, and any change that r²SCAN found in a larger supercell is added in each. Unless it's noted otherwise, the r²SCAN and rev-vdW-DF2 values are VASP's, shifted by our DFT code's difference from it on single points in r²SCAN. The HSE06 value comes from the same code and supercells as its levels, with no dispersion forces. The rev-vdW-DF2 value comes from single points in VASP on r²SCAN's structures and spins, at each charge within 0.5 eV of the lowest in r²SCAN. HSE06's and rev-vdW-DF2's formation energies haven't been checked against measurements. HSE06's value rests on elemental Ru, and a hybrid is poorly suited to a metal with partly filled d bands.", "r²SCAN": {"program": "VASP, shifted towards our DFT code", "charge": 0, "energy_eV": 7.01}, "HSE06": {"program": "our DFT code", "charge": 0, "energy_eV": 6.67, "by_charge_with_fermi_level_at_valence_band_top_eV": {"+1": 5.22, "0": 6.67, "−1": 10.23, "−2": 15.3, "−3": 20.48, "−4": 26.74}}, "rev-vdW-DF2": {"program": "VASP, shifted towards our DFT code", "charge": 0, "energy_eV": 6.9}, "agreement": {"on_the_sign": "they agree", "spread_eV": 0.34, "spread_as_percent_of_the_mean_size": 5}}, "explaining_quantities": {"about": "These are for the first supercell, and the charges that came out stable, except those whose energy is only an estimate. Each functional relaxes from the last one's structure, and stops once it's predicted to gain under 8 meV more (16 in r²SCAN, after its first step), so distances may be a few hundredths of an Å off its own minimum, or still the last one's. One k-point can split bonds that should be equal, by as much as 6% for a soft centre in a narrow gap, and so a splitting of that size doesn't show a real distortion. A guest's move off its site may be false too. Orbitals are Kohn–Sham ones at the supercell's one k-point, which misses the band edges, and count from that functional's own valence-band top with no correction for the cell's charge, so they aren't transition levels. The nearest atoms needn't all be bonded.", "host_band_edges_on_r²SCAN's_structure_with_the_mean_potentials_aligned": {"r²SCAN": {"valence_band_top_eV": 0.0, "conduction_band_bottom_eV": 5.63}, "HSE06": {"valence_band_top_eV": -0.72, "conduction_band_bottom_eV": 5.9}}, "host_static_permittivity_in_r²SCAN_principal_values": [5.4, 6.1, 6.5], "r²SCAN": {"moments_and_shares": "within VASP's atomic spheres", "nearest_atoms_of_the_replaced_atom_Å": {"O": [1.62], "N": [1.72, 1.72, 1.73]}, "by_charge": {"+2": {"is_settled": false, "nearest_atoms_Å": {"O": [1.8], "N": [1.84, 1.84, 1.87]}, "guest_off_its_site_Å": 0.13, "largest_move_of_a_host_atom_Å": 0.32, "the_cell's_moment_μB": 2, "moment_on_the_guest_μB": 0.98, "highest_filled_orbital": {"eV": -0.22, "percent_on_the_guest": 2}, "lowest_empty_orbital": {"eV": 0.3, "percent_on_the_guest": 60}}, "+1": {"nearest_atoms_Å": {"O": [1.81], "N": [1.88, 1.89, 1.9]}, "guest_off_its_site_Å": 0.18, "largest_move_of_a_host_atom_Å": 0.45, "the_cell's_moment_μB": 1, "moment_on_the_guest_μB": 0.56, "highest_filled_orbital": {"eV": 0.41, "percent_on_the_guest": 65}, "lowest_empty_orbital": {"eV": 1.26, "percent_on_the_guest": 65}}, "0": {"nearest_atoms_Å": {"O": [1.84], "N": [1.92, 1.94, 1.97]}, "guest_off_its_site_Å": 0.25, "largest_move_of_a_host_atom_Å": 0.54, "the_cell's_moment_μB": 0, "highest_filled_orbital": {"eV": 1.44, "percent_on_the_guest": 69}, "lowest_empty_orbital": {"eV": 3.01, "percent_on_the_guest": 69}}, "-1": {"nearest_atoms_Å": {"O": [1.95], "N": [2.0, 2.0, 2.0]}, "guest_off_its_site_Å": 0.35, "largest_move_of_a_host_atom_Å": 0.72, "the_cell's_moment_μB": 1, "moment_on_the_guest_μB": 0.75, "highest_filled_orbital": {"eV": 2.4, "percent_on_the_guest": 68}, "lowest_empty_orbital": {"eV": 3.75, "percent_on_the_guest": 74}}, "-2": {"is_settled": false, "nearest_atoms_Å": {"N": [1.98, 2.01, 2.07], "O": [2.16], "Si": [2.44]}, "guest_off_its_site_Å": 0.62, "largest_move_of_a_host_atom_Å": 1.35, "the_cell's_moment_μB": 0, "highest_filled_orbital": {"eV": 2.16, "percent_on_the_guest": 81}, "lowest_empty_orbital": {"eV": 3.66, "percent_on_the_guest": 75}}, "-3": {"nearest_atoms_Å": {"N": [2.01, 2.06, 2.21], "O": [2.17], "Si": [2.3]}, "guest_off_its_site_Å": 0.64, "largest_move_of_a_host_atom_Å": 1.49, "the_cell's_moment_μB": 1, "moment_on_the_guest_μB": 0.75, "highest_filled_orbital": {"eV": 2.84, "percent_on_the_guest": 73}, "lowest_empty_orbital": {"eV": 4.01, "percent_on_the_guest": 73}}, "-4": {"nearest_atoms_Å": {"N": [2.06, 2.19, 2.25], "O": [2.17], "Si": [2.23]}, "guest_off_its_site_Å": 0.68, "largest_move_of_a_host_atom_Å": 1.52, "the_cell's_moment_μB": 2, "moment_on_the_guest_μB": 1.44, "highest_filled_orbital": {"eV": 3.69, "percent_on_the_guest": 91}, "lowest_empty_orbital": {"eV": 5.08, "percent_on_the_guest": 83}}}}, "HSE06": {"moments_and_shares": "Hirshfeld's and Voronoi's, in our DFT code", "nearest_atoms_of_the_replaced_atom_Å": {"O": [1.62], "N": [1.72, 1.72, 1.73]}, "by_charge": {"+1": {"nearest_atoms_Å": {"O": [1.79], "N": [1.85, 1.87, 1.87]}, "guest_off_its_site_Å": 0.17, "largest_move_of_a_host_atom_Å": 0.4, "the_cell's_moment_μB": 1, "moment_on_the_guest_μB": 0.55, "highest_filled_orbital": {"eV": 0.14, "percent_on_the_guest": 40}, "lowest_empty_orbital": {"eV": 2.27, "percent_on_the_guest": 50}}, "0": {"nearest_atoms_Å": {"O": [1.81], "N": [1.89, 1.91, 1.94]}, "guest_off_its_site_Å": 0.23, "largest_move_of_a_host_atom_Å": 0.49, "the_cell's_moment_μB": 0, "highest_filled_orbital": {"eV": 1.21, "percent_on_the_guest": 46}, "lowest_empty_orbital": {"eV": 4.26, "percent_on_the_guest": 53}}, "-1": {"nearest_atoms_Å": {"O": [1.92], "N": [1.97, 1.98, 1.98]}, "guest_off_its_site_Å": 0.32, "largest_move_of_a_host_atom_Å": 0.67, "the_cell's_moment_μB": 1, "moment_on_the_guest_μB": 0.73, "highest_filled_orbital": {"eV": 2.3, "percent_on_the_guest": 50}, "lowest_empty_orbital": {"eV": 4.99, "percent_on_the_guest": 56}}, "-2": {"nearest_atoms_Å": {"O": [1.97], "N": [2.0, 2.08, 2.14]}, "guest_off_its_site_Å": 0.4, "largest_move_of_a_host_atom_Å": 0.8, "the_cell's_moment_μB": 2, "moment_on_the_guest_μB": 1.54, "highest_filled_orbital": {"eV": 3.43, "percent_on_the_guest": 57}, "lowest_empty_orbital": {"eV": 5.88, "percent_on_the_guest": 54}}, "-3": {"nearest_atoms_Å": {"N": [2.0, 2.04, 2.2], "O": [2.16], "Si": [2.3]}, "guest_off_its_site_Å": 0.63, "largest_move_of_a_host_atom_Å": 1.47, "the_cell's_moment_μB": 1, "moment_on_the_guest_μB": 0.74, "highest_filled_orbital": {"eV": 2.9, "percent_on_the_guest": 53}, "lowest_empty_orbital": {"eV": 5.17, "percent_on_the_guest": 52}}, "-4": {"nearest_atoms_Å": {"N": [2.06, 2.16, 2.24], "O": [2.14], "Si": [2.21]}, "guest_off_its_site_Å": 0.67, "largest_move_of_a_host_atom_Å": 1.52, "the_cell's_moment_μB": 2, "moment_on_the_guest_μB": 1.47, "highest_filled_orbital": {"eV": 3.72, "percent_on_the_guest": 52}, "lowest_empty_orbital": {"eV": 6.27, "percent_on_the_guest": 58}}}}, "DD-RSH-CAM": {"moments_and_shares": "Hirshfeld's and Voronoi's, in our DFT code", "nearest_atoms_of_the_replaced_atom_Å": {"O": [1.61], "N": [1.72, 1.72, 1.73]}, "by_charge": {"+2": {"nearest_atoms_Å": {"O": [1.77], "N": [1.8, 1.8, 1.83]}, "guest_off_its_site_Å": 0.1, "largest_move_of_a_host_atom_Å": 0.28, "the_cell's_moment_μB": 2, "moment_on_the_guest_μB": 0.9, "highest_filled_orbital": {"eV": -0.26, "percent_on_the_guest": 0}, "lowest_empty_orbital": {"eV": 2.94, "percent_on_the_guest": 45}}, "+1": {"nearest_atoms_Å": {"O": [1.77], "N": [1.84, 1.85, 1.86]}, "guest_off_its_site_Å": 0.15, "largest_move_of_a_host_atom_Å": 0.38, "the_cell's_moment_μB": 1, "moment_on_the_guest_μB": 0.57, "highest_filled_orbital": {"eV": -0.06, "percent_on_the_guest": 25}, "lowest_empty_orbital": {"eV": 3.98, "percent_on_the_guest": 50}}, "0": {"nearest_atoms_Å": {"O": [1.79], "N": [1.88, 1.91, 1.93]}, "guest_off_its_site_Å": 0.21, "largest_move_of_a_host_atom_Å": 0.47, "the_cell's_moment_μB": 0, "highest_filled_orbital": {"eV": 0.89, "percent_on_the_guest": 37}, "lowest_empty_orbital": {"eV": 6.13, "percent_on_the_guest": 53}}, "-1": {"nearest_atoms_Å": {"O": [1.91], "N": [1.96, 1.98, 1.98]}, "guest_off_its_site_Å": 0.3, "largest_move_of_a_host_atom_Å": 0.66, "the_cell's_moment_μB": 1, "moment_on_the_guest_μB": 0.77, "highest_filled_orbital": {"eV": 1.92, "percent_on_the_guest": 43}, "lowest_empty_orbital": {"eV": 6.88, "percent_on_the_guest": 56}}, "-2": {"nearest_atoms_Å": {"O": [1.95], "N": [2.01, 2.09, 2.15]}, "guest_off_its_site_Å": 0.4, "largest_move_of_a_host_atom_Å": 0.79, "the_cell's_moment_μB": 2, "moment_on_the_guest_μB": 1.62, "highest_filled_orbital": {"eV": 3.27, "percent_on_the_guest": 54}, "lowest_empty_orbital": {"eV": 7.78, "percent_on_the_guest": 52}}, "-3": {"nearest_atoms_Å": {"N": [2.06, 2.14, 2.21], "O": [2.07], "Si": [2.36]}, "guest_off_its_site_Å": 0.65, "largest_move_of_a_host_atom_Å": 1.44, "the_cell's_moment_μB": 3, "moment_on_the_guest_μB": 2.38, "highest_filled_orbital": {"eV": 2.95, "percent_on_the_guest": 42}, "lowest_empty_orbital": {"eV": 7.45, "percent_on_the_guest": 60}}, "-4": {"nearest_atoms_Å": {"N": [2.07, 2.18, 2.27], "O": [2.12], "Si": [2.24]}, "guest_off_its_site_Å": 0.69, "largest_move_of_a_host_atom_Å": 1.52, "the_cell's_moment_μB": 2, "moment_on_the_guest_μB": 1.58, "highest_filled_orbital": {"eV": 3.81, "percent_on_the_guest": 47}, "lowest_empty_orbital": {"eV": 8.28, "percent_on_the_guest": 38}}}}}, "structure": {"host": {"relaxed_in": "r²SCAN", "relaxed_by": "our DFT code", "cell": {"a": 8.885, "b": 5.501, "c": 4.856}, "sites": [["Si", "8b", 0.1768, 0.1507, 0], ["O", "4a", 0, 0.2111, 0.0515], ["N", "8b", 0.2182, 0.1241, 0.6551]], "starting_structure": "a measured one from the Crystallography Open Database"}, "defect_in_r²SCAN": {"supercell_vectors_Å": [[8.885, -5.501, 0.0], [-8.885, -5.501, 0.0], [0.0, -5.501, -9.712]], "the_16_nearest_atoms_from_the_guest_by_charge_Å": {"+2, not settled": [["O", -1.71, 0.46, 0.33], ["N", 0.58, -0.3, -1.72], ["N", 1.14, 1.19, 0.84], ["N", 0.45, -1.63, 0.8], ["Si", 1.48, 1.04, -2.45], ["Si", 0.06, -1.84, -2.45], ["Si", 0.07, -1.76, 2.53], ["Si", 1.43, 2.74, 0.01], ["Si", 1.46, 0.99, 2.56], ["N", 0.99, 2.47, -1.63], ["Si", 1.4, -2.9, -0.01], ["O", -1.49, -1.96, -2.08], ["N", 0.46, -0.23, 3.22], ["Si", -3.28, -0.09, 0.04], ["N", 0.97, -3.03, -1.65], ["O", -1.5, -2.06, 2.67]], "+1": [["O", -1.71, 0.56, 0.18], ["N", 1.26, 1.18, 0.74], ["N", 0.56, -0.29, -1.79], ["N", 0.49, -1.69, 0.71], ["Si", 0.12, -1.78, 2.41], ["Si", 1.5, 0.99, 2.45], ["Si", 1.48, 1.01, -2.51], ["Si", 0.12, -1.82, -2.5], ["Si", 1.51, 2.71, -0.08], ["N", 0.51, -0.25, 3.11], ["N", 1.06, 2.48, -1.72], ["Si", -3.22, -0.09, -0.06], ["Si", 1.44, -2.9, -0.09], ["O", -1.45, -2.02, -2.2], ["O", -1.45, -2.07, 2.63], ["N", 1.02, -3.04, -1.74]], "0": [["O", -1.71, 0.59, 0.33], ["N", 1.33, 1.13, 0.79], ["N", 0.69, -0.36, -1.77], ["N", 0.48, -1.75, 0.75], ["Si", 0.18, -1.81, 2.43], ["Si", 1.54, 0.94, -2.46], ["Si", 1.57, 0.92, 2.47], ["Si", 1.56, 2.64, -0.02], ["Si", 0.21, -1.84, -2.46], ["N", 1.11, 2.42, -1.67], ["Si", -3.16, -0.09, 0.01], ["N", 0.6, -0.31, 3.17], ["Si", 1.44, -2.92, -0.03], ["O", -1.38, -2.05, -2.18], ["N", 1.06, -3.11, -1.69], ["O", -1.4, -2.08, 2.72]], "-1": [["O", -1.63, 0.73, 0.79], ["N", 1.36, 1.19, 0.86], ["N", 0.53, -1.74, 0.84], ["N", 0.96, -0.32, -1.73], ["Si", 0.4, -1.74, -2.38], ["Si", -3.0, 0.1, 0.22], ["Si", 0.28, -1.72, 2.5], ["O", -1.2, -1.91, -2.06], ["Si", 1.71, 1.02, -2.37], ["Si", 1.64, 2.66, 0.08], ["Si", 1.65, 1.01, 2.5], ["N", 1.23, 2.5, -1.6], ["Si", 1.56, -2.82, 0.07], ["N", 0.74, -0.24, 3.26], ["N", -3.17, -0.1, -1.5], ["N", 1.22, -3.04, -1.61]], "-2, not settled": [["N", 1.03, -0.06, -1.7], ["N", 0.78, -1.58, 0.96], ["N", 1.32, 1.29, 0.94], ["O", -1.31, 0.08, 1.72], ["Si", -2.4, 0.12, 0.41], ["O", -0.96, -1.79, -1.88], ["Si", 0.63, -1.57, -2.29], ["Si", 0.49, -1.58, 2.62], ["N", -2.89, 0.02, -1.38], ["Si", 1.92, 1.19, -2.29], ["Si", 1.82, -2.66, 0.19], ["Si", 1.78, 2.73, 0.18], ["Si", 1.8, 1.13, 2.55], ["N", 1.48, 2.68, -1.52], ["N", -3.06, -1.41, 0.98], ["N", 0.98, -0.11, 3.4]], "-3": [["N", 0.95, -0.12, -1.77], ["N", 0.82, -1.68, 0.88], ["O", -1.3, -0.03, 1.74], ["N", 1.57, 1.28, 0.88], ["Si", -2.28, 0.0, 0.25], ["Si", 0.62, -1.64, -2.36], ["Si", 0.58, -1.64, 2.53], ["O", -0.96, -2.06, -2.2], ["Si", 1.91, 1.1, -2.34], ["N", -2.87, -0.11, -1.54], ["Si", 1.86, -2.73, 0.11], ["Si", 1.9, 2.71, 0.11], ["Si", 1.93, 1.1, 2.48], ["N", -2.94, -1.52, 0.86], ["N", 1.55, 2.62, -1.59], ["N", 1.08, -0.17, 3.31]], "-4": [["N", 0.94, -0.2, -1.82], ["O", -1.28, -0.09, 1.75], ["N", 0.99, -1.74, 0.88], ["Si", -2.23, -0.05, 0.15], ["N", 1.71, 1.18, 0.86], ["Si", 0.64, -1.72, -2.38], ["Si", 0.68, -1.74, 2.49], ["Si", 1.93, 0.99, -2.36], ["O", -0.93, -2.16, -2.25], ["Si", 1.97, 2.61, 0.08], ["Si", 2.01, 0.99, 2.46], ["N", -2.92, -0.25, -1.62], ["N", -2.86, -1.6, 0.8], ["Si", 1.92, -2.83, 0.08], ["N", 1.62, 2.53, -1.63], ["N", 1.16, -0.26, 3.29]]}}}, "notes": {"on all the methods": ["Charges from +4 to −4 were calculated, in a supercell of 80 atoms whose images lie 10.4 Å apart. There, at one mean-value k-point, away from Γ, VASP relaxed 138 defect structures with PBEsol, and then, with r²SCAN, the best at each charge that the defect held. A relaxation stops, often at its first step in the second functional, once it is predicted to gain under 4 meV more in the first or 8 meV in the second (16 after its first step), and that gain is counted. One that runs out of steps may have up to 50 meV left. The size correction (after Kumagai and Oba) uses a static permittivity of 5.4 to 6.5 by axis. Of the structures in PBEsol, 60 began from random distortions, at charges of +2, +1, 0, −1, −2, −3 and −4. Where PBEsol left other forms near the best there, the lowest few were relaxed in r²SCAN too. Last, eight in PBEsol began from the best structure of a nearby charge. That stage found no clearly lower state that is counted.", "Only the nearest neighbours are listed, so longer bonds may be left out.", "Every value leaves out spin–orbit coupling, which in r²SCAN hardly changes the host's gap.", "The host was relaxed with its symmetry kept. On a coarser k-mesh that both codes took, VASP's gap with the supercell's PAW files differs from our DFT code's in HSE06 by +0.005 eV (+0.1%), and in DD-RSH-CAM by +0.015 eV (+0.2%).", "DD-RSH-CAM's share of exact exchange comes from the electronic permittivity in r²SCAN, and wasn't made self-consistent. Fitted to the screening in the random-phase approximation on r²SCAN's bands, its inverse range is 1.41 Å⁻¹.", "The search can still miss a lower structure. In 91 settled defects of a random sample, twelve further random starting structures at each charge that they held lowered the least energy at some Fermi level by over 0.1 eV in 11, in r²SCAN's first supercell. The median of those falls was 0.4 eV (17% of the gap), and the largest 1.9 eV. Counting unstable charges too, 27 of 424 states fell by over 0.1 eV. This record's values include no such further random structures.", "To scale any error here, 0.1 eV is 1.5% of this crystal's gap in HSE06. The tests and other runs of ours that the methods' notes cite mostly used earlier builds of the programs."], "on r²SCAN": ["Aligned by the mean electrostatic potential, HSE06's valence-band top lies 0.72 eV below r²SCAN's, and its conduction-band bottom 0.27 eV above r²SCAN's, whose gap is 5.63 eV with the supercell's settings. Unless it is said below, a deep level stays put while those edges move, so its depth changes by that edge's shift.", "With r²SCAN, VASP also relaxed the states that are stable or nearly so in a larger supercell, of 160 atoms whose images lie 13.2 Å apart, and corrected them likewise. That changed their energies by −0.06 eV at +2, −0.03 eV at +1, −0.02 eV at 0, −0.01 eV at −1, 0.00 eV at −2, −0.04 eV at −3 and −0.09 eV at −4. The results include those changes, while the structures and the relaxation that follows a capture are the first cell's. Any other charge takes the change of the nearest one that was repeated.", "At a charge of −2, it has 3 N at 1.98 to 2.07 Å and 1 O at 2.16 Å, where Si had 1 O at 1.62 Å and 3 N at 1.72 Å, and lies 0.6 Å off the site, and one O atom has moved 1.4 Å off its site. At a charge of −3, with one unpaired electron and 84% of the atoms' spin on one Ru, it has 3 N at 2.01 to 2.21 Å, 1 O at 2.17 Å and 1 Si at 2.30 Å, where Si had 1 O at 1.62 Å and 3 N at 1.72 Å, and lies 0.6 Å off the site, and one O atom has moved 1.5 Å away from the defect's site. At a charge of −1, with one unpaired electron and 83% of the atoms' spin on one Ru, it has 1 O at 1.95 Å and 3 N at 2.00 Å, where Si had 1 O at 1.62 Å and 3 N at 1.72 Å, and lies 0.3 Å off the site, and one O atom has moved 0.7 Å away from the defect's site. At a charge of 0, it has 1 O at 1.84 Å and 3 N at 1.92 to 1.97 Å, where Si had 1 O at 1.62 Å and 3 N at 1.72 Å. At a charge of −4, with two unpaired electrons and 88% of the atoms' spin on one Ru, it has 3 N at 2.06 to 2.25 Å, 1 O at 2.17 Å and 1 Si at 2.23 Å, where Si had 1 O at 1.62 Å and 3 N at 1.72 Å, and lies 0.7 Å off the site, and one O atom has moved 1.5 Å away from the defect's site.", "Of that relaxation, 0.28 eV is the correction for the cell's size, mostly for the ions' polarisation beyond it. The motion and its forces are only those within the cell. By the forces that set off that motion, the phonons' mean energy is 77 meV, and so the Huang–Rhys factor is 15. That makes the band 0.70 eV wide at half its height in the cold, and 0.74 eV at 300 K. The two states' parabolas cross 1.5 eV up, which is the classical barrier to capture without light. Any error in HSE06's gap passes into these energies. Stiff modes rule the phonons' mean energy, so the Huang–Rhys factor is a lower bound. This isn't the light of a transition within Ru's own d or f shells, which wasn't calculated. The hole is taken from its band's edge, though by this method it first traps itself in this crystal, by 0.26 eV, which would lower the zero-phonon line by as much. In our tests of an earlier version of this method in GaN, emission peaks were 0.15 to 0.9 eV too low, or 4 to 26% of its gap.", "Where Ru has a partly filled d or f shell, its levels are less sure, since r²SCAN misplaces such a shell. The spin isn't settled, since in the first supercell, with no unpaired electrons the charge of +2 lies only about 0.11 eV higher than with two; and with two unpaired electrons the charge of −2 lies only about 0.04 eV higher than with none. That near the valence-band top, and at so high a charge, (+2/+1) may not lie in the gap at all, given the error of the correction for the cell's size. That near the conduction-band bottom, and at so high a charge, (−3/−4) may not lie in the gap at all, given the error of the correction for the cell's size. The search stops at a charge of −4, though the defect may have room for more electrons. So a level may be missing, and the formation energy too high where the Fermi level is high.", "With the Fermi level at the valence-band top, the formation energy is 7.41 eV at a charge of +4. By these runs that charge is never stable, and in a larger cell the defect may not keep it.", "N₂ and O₂ are taken as no richer than at 1000 K and 1 bar, and all else is at 0 K. With the Fermi level less than 0.18 eV below the conduction-band bottom its energy is below zero, so it would form until it had pushed the Fermi level back.", "The supercell's shape and volume were held, and the strain around this Ru reaches its images, so the formation energies may be too high or too low.", "The size correction reaches 4.5 eV in the first supercell, so the energy at a charge of −3 and −4 is less sure. The level (+2/+1) lies inside r²SCAN's own valence band, and would leave the gap if it moved with that edge to HSE06's. The level (−3/−4) lies inside r²SCAN's own conduction band, and would leave the gap if it moved with that edge to HSE06's. By this method, the last hole at a charge of +2 is bound hardly more deeply, if at all, than one that traps itself in the perfect crystal, which gains 0.26 eV with its self-interaction avoided. So it may belong or pass to the host, and that charge may not be stable. By this method, the last electron at a charge of −4 is bound hardly more deeply, if at all, than one that traps itself in the perfect crystal, which gains perhaps 0.17 eV with its self-interaction avoided. So it may belong or pass to the host, and that charge may not be stable. The charge −2 is stable by only 0.01 eV, which is within this method's error, so it may not be stable at all. Its structure at a charge of +2 and +1 isn't described here, and may differ by bonds that are broken or made. HSE06 often makes so wide a gap too narrow, by a few tenths of an eV or, in the widest, by over 2 eV, so levels may lie further from one edge or both than is given, and one just inside the true gap may be missed. The edges' error also passes into the formation energies of charged states, and of those with a shallow or localised carrier.", "The chemical potentials rest on energies at 0 K in r²SCAN, by our DFT code, of the elements, the host and any competing phases, each relaxed within its symmetry and searched for lower magnetic states in small cells. Those phases were picked from lists of known and predicted crystals by earlier calculations and learned potentials' estimates, so one may have been missed. Unmeasured cells that seem to be only the host with a little of the guest weren't counted."], "on HSE06": ["Our DFT code then relaxed the perfect cell and 13 of the defect's structures in HSE06, on the same lattice. The perfect cell's atoms hardly moved. The valence-band top and the gap of 6.60 eV are HSE06's by our DFT code for the crystal's own cell, whose atoms were relaxed likewise, but on a k-mesh and with its symmetry kept. That narrowed the gap by 0.02 eV.", "At each structure's end our DFT code searched for a lower electronic state, with the net spin free. The atoms were held in that search, so it can miss a state that is lower only once they have moved. At a charge of +4 the state that counts is that search's, with opposed moments and no net spin, and lies 0.09 eV below the state with no net spin from which the search began, which is part of its gain on relaxing.", "At a charge of −3 the defect was also relaxed from the structure and spin that it has in DD-RSH-CAM, which gave no clearly lower state that it holds tightly.", "With r²SCAN, VASP also relaxed the states that are stable or nearly so in a larger supercell, of 160 atoms whose images lie 13.2 Å apart, and corrected them likewise. That changed their energies by −0.06 eV at +2, −0.03 eV at +1, −0.02 eV at 0, −0.01 eV at −1, 0.00 eV at −2, −0.04 eV at −3 and −0.09 eV at −4. HSE06 wasn't run in that cell, and its energies at those charges are given the same changes. Any other charge takes the change of the nearest one that was repeated.", "As the Fermi level rises through the gap, the defect's charge goes from +1 to 0, then −1, then −2, then −3, then −4. (+1/0) lies 1.45 eV above the valence-band top and 5.15 eV below the conduction-band bottom. (0/−1) lies 3.57 eV above the valence-band top and 3.03 eV below the conduction-band bottom. (−1/−2) lies 5.06 eV above the valence-band top and 1.53 eV below the conduction-band bottom. (−2/−3) lies 5.18 eV above the valence-band top and 1.42 eV below the conduction-band bottom. (−3/−4) lies 6.26 eV above the valence-band top and 0.34 eV below the conduction-band bottom.", "At a charge of −2, with two unpaired electrons and 77% of the atoms' spin on one Ru, it has 1 O at 1.97 Å and 3 N at 2.00 to 2.14 Å, where Si had 1 O at 1.62 Å and 3 N at 1.72 Å, and lies 0.4 Å off the site, and one O atom has moved 0.8 Å away from the defect's site. At a charge of −1, with one unpaired electron and 73% of the atoms' spin on one Ru, it has 1 O at 1.92 Å and 3 N at 1.98 Å, where Si had 1 O at 1.62 Å and 3 N at 1.72 Å, and lies 0.3 Å off the site. At a charge of −3, with one unpaired electron and 73% of the atoms' spin on one Ru, it has 3 N at 2.00 to 2.20 Å, 1 O at 2.16 Å and 1 Si at 2.30 Å, where Si had 1 O at 1.62 Å and 3 N at 1.72 Å, and lies 0.6 Å off the site, and one O atom has moved 1.5 Å away from the defect's site. At a charge of 0, it has 1 O at 1.81 Å and 3 N at 1.89 to 1.94 Å, where Si had 1 O at 1.62 Å and 3 N at 1.72 Å. At a charge of −4, with two unpaired electrons and 74% of the atoms' spin on one Ru, it has 3 N at 2.06 to 2.24 Å, 1 O at 2.14 Å and 1 Si at 2.21 Å, where Si had 1 O at 1.62 Å and 3 N at 1.72 Å, and lies 0.7 Å off the site, and one O atom has moved 1.5 Å away from the defect's site.", "The defect's own relaxation in HSE06 gained 0.22 eV at +4, 0.06 eV at +2, 0.05 eV at +1, 0.05 eV at 0, 0.05 eV at −1, 0.28 eV at −2, 0.02 eV at −3 and 0.02 eV at −4.", "At a charge of −1 the defect can capture a hole from the valence-band top, which frees 3.57 eV. Of that relaxation, 0.29 eV is the correction for the cell's size, mostly for the ions' polarisation beyond it. The motion and its forces are only those within the cell. By the forces that set off that motion, the phonons' mean energy is 81 meV, and so the Huang–Rhys factor is 14. That makes the band 0.72 eV wide at half its height in the cold, and 0.75 eV at 300 K. The two states' parabolas cross 1.3 eV up, which is the classical barrier to capture without light. Any error in HSE06's gap passes into these energies. Stiff modes rule the phonons' mean energy, so the Huang–Rhys factor is a lower bound. This isn't the light of a transition within Ru's own d or f shells, which wasn't calculated. This hybrid's light, as it's calculated here, wasn't checked against measurement.", "Where Ru has a partly filled d or f shell, its levels are less sure, since its starting structures and spins come from semilocal functionals, and a hybrid too can misplace such a shell. The search stops at a charge of −4, though the defect may have room for more electrons. So a level may be missing where the Fermi level is high.", "The charge −2 is stable by only 0.06 eV, which is within this method's error, so it may not be stable at all. In the study in r²SCAN, the last electron at a charge of −4 is bound hardly more deeply, if at all, than one that traps itself in the perfect crystal, which gains perhaps 0.17 eV with its self-interaction avoided. So it may belong or pass to the host, and that charge may not be stable. HSE06 often makes so wide a gap too narrow, by a few tenths of an eV or, in the widest, by over 2 eV, so levels may lie further from one edge or both than is given, and one just inside the true gap may be missed."], "on DD-RSH-CAM": ["Our DFT code then relaxed the perfect cell and twelve of the defect's structures in DD-RSH-CAM, on the same lattice. The perfect cell's atoms moved by up to 0.09 Å, which gained 0.27 eV, and the defect's structures were given the same moves beforehand. The valence-band top and the gap of 8.13 eV are DD-RSH-CAM's by our DFT code for the crystal's own cell, whose atoms were relaxed likewise, but on a k-mesh and with its symmetry kept. That narrowed the gap by 0.09 eV. DD-RSH-CAM's share of exact exchange falls from 100% at short range to 31% at long range, which is the inverse of the crystal's electronic permittivity, and is half way between at 0.3 Å.", "At each structure's end our DFT code searched for a lower electronic state, with the net spin free. The atoms were held in that search, so it can miss a state that is lower only once they have moved. At a charge of +4 the state that counts is that search's, with opposed moments and no net spin, and lies 0.20 eV below the state with no net spin from which the search began, which is part of its gain on relaxing.", "With r²SCAN, VASP also relaxed the states that are stable or nearly so in a larger supercell, of 160 atoms whose images lie 13.2 Å apart, and corrected them likewise. That changed their energies by −0.06 eV at +2, −0.03 eV at +1, −0.02 eV at 0, −0.01 eV at −1, 0.00 eV at −2, −0.04 eV at −3 and −0.09 eV at −4. DD-RSH-CAM wasn't run in that cell, and its energies at those charges are given the same changes. Any other charge takes the change of the nearest one that was repeated.", "As the Fermi level rises through the gap, the defect's charge goes from +2 to +1, then 0, then −1, then −2, then −3, then −4. (+2/+1) lies 0.54 eV above the valence-band top and 7.59 eV below the conduction-band bottom. (+1/0) lies 2.09 eV above the valence-band top and 6.04 eV below the conduction-band bottom. (0/−1) lies 4.29 eV above the valence-band top and 3.84 eV below the conduction-band bottom. (−1/−2) lies 5.97 eV above the valence-band top and 2.15 eV below the conduction-band bottom. (−2/−3) lies 6.59 eV above the valence-band top and 1.54 eV below the conduction-band bottom. (−3/−4) lies 7.24 eV above the valence-band top and 0.89 eV below the conduction-band bottom.", "At a charge of −2, with two unpaired electrons and 81% of the atoms' spin on one Ru, it has 1 O at 1.95 Å and 3 N at 2.01 to 2.15 Å, where Si had 1 O at 1.61 Å and 3 N at 1.72 Å, and lies 0.4 Å off the site, and one O atom has moved 0.8 Å away from the defect's site. At a charge of −1, with one unpaired electron and 77% of the atoms' spin on one Ru, it has 1 O at 1.91 Å and 3 N at 1.97 Å, where Si had 1 O at 1.61 Å and 3 N at 1.72 Å, and lies 0.3 Å off the site. At a charge of −3, with three unpaired electrons and 80% of the atoms' spin on one Ru, it has 3 N at 2.06 to 2.21 Å, 1 O at 2.07 Å and 1 Si at 2.36 Å, where Si had 1 O at 1.61 Å and 3 N at 1.72 Å, and lies 0.7 Å off the site, and one O atom has moved 1.4 Å away from the defect's site. At a charge of 0, it has 1 O at 1.79 Å and 3 N at 1.88 to 1.93 Å, where Si had 1 O at 1.61 Å and 3 N at 1.72 Å. At a charge of −4, with two unpaired electrons and 78% of the atoms' spin on one Ru, it has 3 N at 2.07 to 2.27 Å, 1 O at 2.12 Å and 1 Si at 2.24 Å, where Si had 1 O at 1.61 Å and 3 N at 1.72 Å, and lies 0.7 Å off the site, and one O atom has moved 1.5 Å away from the defect's site.", "The defect's own relaxation in DD-RSH-CAM gained 0.75 eV at +4, 0.11 eV at +2, 0.09 eV at +1, 0.07 eV at 0, 0.08 eV at −1, 0.64 eV at −2, 0.12 eV at −3 and 0.11 eV at −4.", "At a charge of −1 the defect can capture a hole from the valence-band top, which frees 4.29 eV. The atoms then move, by 3.2 amu^½ Å in mass-weighted distance, and give 1.28 eV to phonons, so the emission peaks at 3.01 eV. Of that relaxation, 0.29 eV is the correction for the cell's size, mostly for the ions' polarisation beyond it. The motion and its forces are only those within the cell. By the forces that set off that motion, the phonons' mean energy is 85 meV, and so the Huang–Rhys factor is 15. That makes the band 0.78 eV wide at half its height in the cold, and 0.81 eV at 300 K. The two states' parabolas cross 1.8 eV up, which is the classical barrier to capture without light. Any error in DD-RSH-CAM's gap passes into these energies. Stiff modes rule the phonons' mean energy, so the Huang–Rhys factor is a lower bound. This isn't the light of a transition within Ru's own d or f shells, which wasn't calculated. This hybrid's light, as it's calculated here, wasn't checked against measurement.", "Where Ru has a partly filled d or f shell, its levels are less sure, since its starting structures and spins come from semilocal functionals, and a hybrid too can misplace such a shell. The search stops at a charge of −4, though the defect may have room for more electrons. So a level may be missing where the Fermi level is high.", "In the study in r²SCAN, the last hole at a charge of +2 is bound hardly more deeply, if at all, than one that traps itself in the perfect crystal, which gains 0.26 eV with its self-interaction avoided. So it may belong or pass to the host, and that charge may not be stable. In the study in r²SCAN, the last electron at a charge of −4 is bound hardly more deeply, if at all, than one that traps itself in the perfect crystal, which gains perhaps 0.17 eV with its self-interaction avoided. So it may belong or pass to the host, and that charge may not be stable. In our tests on oxides of Zn, Cd or main-group metals, DD-RSH-CAM's gap was usually wider than the measured one, in nine of them by 0.7 eV on average. So this gap may be too wide, and levels may lie nearer one edge or both than is given.", "The search can miss holes that are trapped on separate anions, and the hybrid was given a further start for them only where its notes say so, on one choice of atoms. So a state with several holes may lie lower than any here, by some tenths of an eV or more, which would move or add levels on the valence band's side."]}, "run_times": ["HSE06 single point, with a search for lower states, in our DFT code, 2 runs (80 atoms): 199 to 241 s each on 8 vCPUs (AMD EPYC).", "HSE06 relaxation, with a search for lower states, in our DFT code, 3 runs (80 atoms): 94 to 1,172 s each on 8 vCPUs (AMD EPYC, Intel Xeon).", "HSE06 band edges of the host in our DFT code (10 atoms): 11 s on 16 vCPUs (AMD EPYC).", "HSE06 relaxation of the host's own cell in our DFT code (10 atoms): 100 s on 8 vCPUs (Intel Xeon).", "HSE06 band edges of the host in our DFT code (10 atoms): 27 s on 8 vCPUs (Intel Xeon).", "HSE06 relaxation, with a search for lower states, in our DFT code, 11 runs (80 atoms): 18 to 46 s each on one H200.", "DD-RSH-CAM single point, with a search for lower states, in our DFT code (80 atoms): 254 s on 8 vCPUs (AMD EPYC).", "DD-RSH-CAM relaxation, with a search for lower states, in our DFT code (80 atoms): 207 s on 8 vCPUs (AMD EPYC).", "DD-RSH-CAM band edges of the host in our DFT code (10 atoms): 16 s on 16 vCPUs (AMD EPYC).", "DD-RSH-CAM relaxation of the host's own cell in our DFT code (10 atoms): 52 s on 8 vCPUs (AMD EPYC).", "DD-RSH-CAM band edges of the host in our DFT code (10 atoms): 79 s on 8 vCPUs (Intel Xeon).", "DD-RSH-CAM relaxation, with a search for lower states, in our DFT code, 12 runs (80 atoms): 31 to 107 s each on one H200.", "DD-RSH-CAM single point, with a search for lower states, in our DFT code (80 atoms): 18 s on one H200.", "HSE06 single point of a reference in our DFT code, 2 runs (2 atoms): 11 to 45 s each on 8 vCPUs (AMD EPYC).", "r²SCAN single point, with a search for lower states, in our DFT code, 8 runs (80 atoms): 37 to 141 s each on 8 vCPUs (AMD EPYC, Intel Xeon).", "r²SCAN single point of a reference in our DFT code, 2 runs (2 atoms): 3 to 10 s each on 8 vCPUs (AMD EPYC).", "G₀W₀ of the host in our DFT code (10 atoms): 10 s on 16 vCPUs (AMD EPYC).", "G₀W₀ of a doped supercell in our DFT code, 2 runs (80 atoms): 101 to 108 s each on 16 vCPUs (Intel Xeon)."]}